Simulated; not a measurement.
{"formula": "Ti3Se4", "space_group": "C2/m", "property": "lattice thermal conductivity", "of": {"temperature_K": 300}, "method": {"name": "harmonic phonons by finite displacements in r²SCAN", "program": "Our DFT code for the forces and phonopy 4.13 for the interpolation, with our own scripts for the force constants and sums", "known_error": "In our tests of r²SCAN, 11 of 136 crystals with a measured structure had an imaginary mode, and in 7 crystals whose lowest mode was at 20i to 73i cm⁻¹, VASP's lay within 9 cm⁻¹ of it."}, "notes": ["The electrons are smeared by 0.15 eV, which weakens any anomaly that comes from the Fermi surface.", "The k-points can move a metal's low modes far: in our tests a denser mesh raised one by half in one metal, and made a large imaginary one real in another.", "The spectrum is that of this magnetic state, and weak moments that the real metal lacks could hide an instability.", "Wavevectors q are in the reciprocal axes of the conventional cell.", "The remaining notes are on the crystal's structure and ground state.", "A real form can lie above another if it is made at high pressure or temperature. DFT can also misrank two forms, as r²SCAN puts rutile above anatase, and hcp Co above bcc.", "Without a U, r²SCAN can turn an insulating sulfide or selenide with moments into a metal, as r²SCAN did GaV₄S₈ in our tests, though most such metals had no gap in HSE06 either.", "r²SCAN can give a metal moments that are too large, or that the real one lacks, and can choose the wrong order."], "caution": "Some of these results are doubtful; see the notes after them.", "values": {"conductivity_W_per_m_K": null}, "structure": {"cell": {"a": 13.638, "b": 3.614, "c": 6.459, "beta": 117.57}, "sites": [["Ti", "2a", 0, 0, 0], ["Ti", "4i", 0.2523, 0, 0.2944], ["Se", "4i", 0.1133, 0, 0.4523], ["Se", "4i", 0.3656, 0, 0.0292]], "relaxed_in": "r²SCAN", "starting_structure": "a calculated one from the Materials Project"}, "ground_state": {"method": "r²SCAN", "program": "our DFT code", "energy_above_hull_meV_per_atom": 10, "magnetic_order": "antiferromagnetic", "kind_of_order_is_decided_in_this_method": false}, "notes_on_the_results": {"notes": ["No conductivity was calculated, since the Boltzmann equation needs every phonon to be real.", "The imaginary modes weren't calculated again with more k-points, although too few can make one where the bands are steep.", "There are imaginary modes at 2 of the 6 wavevectors that were calculated. The lowest calculated mode is 109i cm⁻¹ at q = (1/2, 1/2, 1/2). It has 78% of its kinetic energy on Ti and 22% on Se. Ti moves furthest. So in r²SCAN the crystal would distort at 0 K, but that functional can invent such a mode in a magnetic metal. In our test it gave a stable ferromagnet (hcp Co) a mode of about 250i cm⁻¹ in two codes, where PBEsol has a real one at 266 cm⁻¹.", "The remaining notes are on the crystal's structure and ground state.", "The crystal lies 10 meV per atom above another structure of this formula, one from the Materials Project in space group P6_3/m.", "The magnetic order is undecided, since the lowest states are too close to rank with confidence."]}, "run_times": {"this_property": ["Our DFT code, r²SCAN single point, 65 runs (spin-polarised): from 2.1 min (14 atoms, 320 k-points) to 9.8 min (28 atoms, 160 k-points) on 16 vCPUs (AMD EPYC), summing to 4.9 h.", "phonopy, phonon spectrum and thermal properties from given force constants (7 atoms): 2 s on 4 vCPUs (AMD EPYC).", "phonopy, phonon density of states from given force constants (7 atoms): 1 s on 4 vCPUs (AMD EPYC).", "Together these used 79 vCPU-hours."]}}